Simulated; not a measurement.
{"formula": "Ca3Au2Zn4", "space_group": "C2/m", "property": "electric field gradients and quadrupole couplings", "method": {"name": "r²SCAN", "program": "dft", "known_error": "These runs use's own PAW data, which differ from the ground state's."}, "notes": ["The gradients are for atoms at rest. Vzz is the tensor's principal value of largest size. A coupling is the size of eQVzz/h, for the isotope's tabulated quadrupole moment Q (Stone, IAEA, INDC(NDS)-0833, 2021). A site's number counts its element's sites in the structure's order.", "Spin–orbit coupling is left out, which can move the gradients at and beside Au. In our tests it moved some heavy elements' by next to nothing, and Bi's in Bi₂Se₃ by over half."], "caution": "Some of these results are doubtful; see the notes after them.", "values": {"sites": {"Ca1": {"Vzz_1e21_V_per_m2": -1.25, "asymmetry": 0.65, "isotope": "43Ca", "quadrupole_coupling_size_MHz": 1.23, "highest_NQR_line_MHz": 0.252}, "Ca2": {"Vzz_1e21_V_per_m2": -1.17, "asymmetry": 0.17, "isotope": "43Ca", "quadrupole_coupling_size_MHz": 1.16, "highest_NQR_line_MHz": 0.248}, "Au": {"Vzz_1e21_V_per_m2": 25.7, "asymmetry": 0.04, "Vzz_axis": "at 88° to its shortest bond (to Zn)", "isotope": "197Au", "quadrupole_coupling_size_MHz": 340, "highest_NQR_line_MHz": 170}, "Zn1": {"Vzz_1e21_V_per_m2": 8.12, "asymmetry": 0.0, "isotope": "67Zn", "quadrupole_coupling_size_MHz": 24.0, "highest_NQR_line_MHz": 7.19}, "Zn2": {"Vzz_1e21_V_per_m2": 8.24, "asymmetry": 0.12, "isotope": "67Zn", "quadrupole_coupling_size_MHz": 24.3, "highest_NQR_line_MHz": 7.28}}}, "structure": {"cell": {"a": 10.831, "b": 4.472, "c": 8.575, "beta": 109.53}, "sites": [["Ca", "2a", 0, 0, 0], ["Ca", "4i", 0.327, 0, 0.339], ["Au", "4i", 0.3949, 0, 0.7288], ["Zn", "4i", 0.0447, 0, 0.3824], ["Zn", "4i", 0.2747, 0, 0.947]], "relaxed_in": "r²SCAN", "starting_structure": "a calculated one from the Alexandria database"}, "ground_state": {"method": "r²SCAN", "program": "dft", "energy_above_hull_meV_per_atom": 30, "magnetic_order": "none"}, "notes_on_the_results": {"notes": ["By Löwdin's projections in the DFT code, Au's d orbitals hold 9.73 electrons, and dxy + dx²−y² − (dxz + dyz)/2 − dz² is −0.03, with z along the axis of Vzz. These counts move charge from anions to cations, so they compare only between sites with like neighbours, and to about 0.03 electron. A positive imbalance makes Vzz more positive, but uneven p orbitals, which aren't counted, often outweigh it.", "The gradient at Au is less sure than the known error says. Those of linear gold(I) were 11 to 38% too small, and those of square-planar gold(III) up to 1.9 mm/s off, most of all where the measured one is near zero.", "At Ca1, Ca2, Zn1 and Zn2, a coarser mesh of k-points may change the gradient by up to a quarter, or by 0.04 × 10²¹ V/m² where it is small."]}, "run_times": {"this_property": ["r²SCAN single point with electric field gradients (9 atoms, 2,304 k-points): 50 s on 16 vCPUs (Intel Xeon).", "r²SCAN single point with electric field gradients on a coarser k-mesh as a check (9 atoms, 960 k-points): 61 s on 4 vCPUs (Intel Xeon).", "r²SCAN single point (9 atoms, 480 k-points): 15 s on 16 vCPUs (AMD EPYC).", "Together these used 21 vCPU-minutes."]}}